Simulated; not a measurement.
{"formula": "La3Cu3Ga8", "space_group": "Immm", "property": "orbital make-up of the electronic states", "method": {"name": "r²SCAN, with Löwdin's projections of the states", "program": "our DFT code", "known_error": "In our tests on 61 crystals, our DFT code and VASP agreed within 0.05 eV on a centre and 1 point on a share nine times in ten, but another choice of orbitals often changes a share by 10 to 60% of itself, and typically moves a centre by 0.1 eV, or by 0.3 for an early metal's d and 0.7 for a metal's p."}, "notes": ["Our DFT code projects the states on free atoms' orbitals, made orthogonal by Löwdin's method, and our own script averages over energy, so counts and shares are approximate.", "A shell's centre is the mean energy of the middle 80% of its filled states, over all its element's atoms, and its marks are the means around their 10% and 90% points. Its count includes its share of the bonds, so a formally empty shell has one too.", "Energies are from the Fermi level, and states are counted down to −12 eV, or −17 for La 5d, Ga 4s and Ga 4p. A shell may have gaps between its marks, so its centre is a mean and needn't be a level. Weight in a distant band can pull a mark far out, and the centre too.", "Densities of states are of both spins, and are converged to about 5%, except beside narrow peaks and in dips. Those at the Fermi level are averaged over about 0.1 eV, so beside a steep edge they take in its tail.", "The rest of the states lies in shells that aren't named, such as most elements' outer s, or in no orbital, as between the atoms. Most metals' empty p shells aren't projected on, so their neighbours' counts and shares take in part of that weight.", "The d shell of La is wide enough to take in part of the neighbours' states, so its weight in the filled states and at the Fermi level can be too high.", "The f shell of La is empty in the free atom, so its count is mixed in from other states, and its weight in the filled states and at the Fermi level depends much on the projection."], "structure": {"cell": {"a": 4.41, "b": 9.393, "c": 12.884}, "sites": [["La", "2a", 0, 0, 0], ["La", "4i", 0, 0, 0.3019], ["Cu", "2d", 0.5, 0, 0.5], ["Cu", "4h", 0, 0.1922, 0.5], ["Ga", "8l", 0, 0.2873, 0.1318], ["Ga", "8l", 0, 0.3605, 0.345]], "relaxed_in": "r²SCAN", "starting_structure": "a calculated one from the Alexandria database"}, "values": {"filled_shells": {"La 5d": {"electrons_per_atom": 2.3, "centre_eV": -2.77, "lower_mark_eV": -7.3, "upper_mark_eV": -0.6}, "La 4f": {"electrons_per_atom": 0.2, "centre_eV": -1.91, "lower_mark_eV": -5.0, "upper_mark_eV": -0.4}, "Cu 3d": {"electrons_per_atom": 9.7, "centre_eV": -3.27, "lower_mark_eV": -4.0, "upper_mark_eV": -2.4}, "Ga 4s": {"electrons_per_atom": 1.1, "centre_eV": -6.73, "lower_mark_eV": -9.2, "upper_mark_eV": -2.6}, "Ga 4p": {"electrons_per_atom": 2.1, "centre_eV": -3.13, "lower_mark_eV": -7.4, "upper_mark_eV": -0.9}}, "states_at_the_fermi_level_per_eV_per_atom": 0.21, "mean_states_per_eV_per_atom_in_ranges_from_the_fermi_level": {"−1.5 to 0 eV": 0.41, "−0.3 to 0 eV": 0.16, "0 to 0.3 eV": 0.37, "0 to 1.5 eV": 0.48}, "shares_at_the_fermi_level_percent": {"La 5d": 35, "Ga 4p": 34, "Ga 4s": 10, "Cu 3d": 7, "La 4f": 6, "the rest": 9}, "states_at_the_fermi_level_per_eV_per_atom_of_its_element": {"La 5d": 0.35, "La 4f": 0.058, "Cu 3d": 0.074, "Ga 4s": 0.036, "Ga 4p": 0.13}}, "ground_state": {"method": "r²SCAN", "program": "our DFT code", "energy_above_hull_meV_per_atom": 100, "magnetic_order": "none"}, "notes_on_the_results": {"notes": ["Within 1.5 eV of the Fermi level the density of states, per eV and atom and averaged over about 0.1 eV, is highest (0.78) at the upper end of that range. Within 1.5 eV of the Fermi level it is lowest (0.15) at −0.15 eV."]}, "run_times": {"this_property": ["Our DFT code, r²SCAN single point with density of states (14 atoms, 9×9×9 k-mesh, 17×17×17 k-mesh for the density of states): 4.2 min on 16 vCPUs (Intel Xeon)."]}}